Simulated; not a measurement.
{"formula": "Rb2Cu3AcF12", "space_group": "R-3m", "property": "magnetic ground state among collinear orders", "method": {"name": "r²SCAN", "program": "dft", "known_error": "On oxides and halides that come out as metals without a U in our tests, it told rightly whether a magnet has a net moment or is an antiferromagnet in 25 of 44, and gave moments to 32 of 38 that have no magnetic order."}, "notes": ["The moments are spins alone, and a site's is that within a sphere whose radius is about 0.4 of its atom's shortest bond.", "A label such as F1 counts that element's sites, in the structure's order.", "The values with spin–orbit coupling rest on a further run, with no atom moved and the spins started along c. All the others leave it out.", "Without a U, r²SCAN can turn an insulating oxide or halide with moments into a metal.", "r²SCAN can give a metal moments that are too large, or that the real one lacks, and can choose the wrong order."], "caution": "Some of these results are doubtful; see the notes after them.", "structure": {"cell": {"a": 7.595, "c": 16.296}, "sites": [["Rb", "6c", 0, 0, 0.3939], ["Cu", "9d", 0.5, 0, 0.5], ["Ac", "3a", 0, 0, 0], ["F", "18h", 0.1219, 0.8781, 0.1428], ["F", "18h", 0.1496, 0.8504, 0.7191]], "relaxed_in": "r²SCAN", "starting_structure": "a calculated one from the Alexandria database"}, "values": {"magnetic_order": "ferromagnetic", "kind_of_order_is_decided_in_this_method": false, "net_moment_μB_per_formula_unit": 4.0, "magnetisation_T": 0.17, "site_moments_μB": {"Cu": 0.95, "F1": 0.1, "F2": 0.09}, "spin_polarisation_at_fermi_level_percent": -100, "whole_band_gap_of_the_insulating_spin_eV": 5.59, "with_spin_orbit": {"sizes_of_spin_moments_μB": {"Cu": 0.95}, "net_spin_moment_μB_per_formula_unit": 3.99}, "without_it_on_the_same_k_points": {"sizes_of_spin_moments_μB": {"Cu": 0.95}, "net_spin_moment_μB_per_formula_unit": 4.0}, "list_of_orders": [{"order": "parallel spins", "energy_meV_per_magnetic_atom": 0}, {"order": "spins opposed in none of the Cu–Cu pairs at 3.80 Å and all at 5.86 Å", "energy_meV_per_magnetic_atom": 0.3}, {"order": "spins opposed in 1/3 of the Cu–Cu pairs at 3.80 Å and 1/6 at 5.86 Å", "energy_meV_per_magnetic_atom": 11.1}, {"order": "spins opposed in 1/3 of the Cu–Cu pairs at 3.80 Å and 1/3 at 5.86 Å", "energy_meV_per_magnetic_atom": 11.2}]}, "ground_state": {"method": "r²SCAN", "program": "dft", "energy_above_hull_meV_per_atom": 25}, "notes_on_the_results": {"notes": ["By their coarse meshes of k-points, the list's energies can be several meV off.", "The polarisation is averaged over about 0.1 eV, and is negative since it favours the minority spin.", "The magnetic order is undecided, since the lowest states are too close to rank with confidence. One of them has opposed spins and no net moment, and the values are for another. The pairs that F bridges at over 140° are Cu–F–Cu at 3.80 Å (143°).", "This is the lowest state found from nine collinear starts. The list's distances and energies, per Cu, are from rougher runs with fewer k-points, on the structure relaxed from parallel spins. With the full k-points, and relaxed only where that promised a gain, the best other state lies 0.3 meV per Cu higher. The list leaves out further states, from +42 up.", "It is a half-metal, with its gap in the majority spin."]}}